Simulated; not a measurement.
{"formula": "SrYGa2", "space_group": "P4/mmm", "property": "plasma frequency and Fermi velocity", "method": {"name": "r²SCAN", "program": "The DFT code and BoltzTraP2 26.3.1", "known_error": "In our tests on 28 metals, its plasma frequencies missed the measured ones by 13% in the median and were mostly too high, most of all in the magnets Fe and FeSn, at 1.7 and 2.6 times the measured."}, "notes": ["BoltzTraP2 interpolated the bands from 192 irreducible k-points. The sums over the Fermi surface are at 300 K, without spin–orbit coupling. The plasma frequency is Drude's, unscreened. All electrons are taken to have one mean free path λ, which isn't calculated. Correlations that make electrons heavier are left out."], "values": {"plasma_frequency_eV": 4.45, "rms_fermi_velocity_1e5_m_per_s": 6.61, "resistivity_times_mean_free_path_1e-16_ohm_m2": 17.4, "lowest_plasma_frequency_eV": 3.39, "highest_plasma_frequency_eV": 4.9, "resistivity_times_mean_free_path_along_best_axis_1e-16_ohm_m2": 14.4, "resistivity_times_mean_free_path_along_worst_axis_1e-16_ohm_m2": 30.2}, "structure": {"cell": {"a": 3.764, "c": 7.273}, "sites": [["Sr", "1a", 0, 0, 0], ["Y", "1b", 0, 0, 0.5], ["Ga", "2h", 0.5, 0.5, 0.291]], "relaxed_in": "r²SCAN", "starting_structure": "a calculated one from the Alexandria database"}, "ground_state": {"method": "r²SCAN", "program": "dft", "energy_above_hull_meV_per_atom": 101, "magnetic_order": "none"}, "notes_on_the_results": {"notes": ["The plasma frequency is 4.90 eV in the ab plane and 3.39 along c, with a root mean square of 4.45. On their own k-mesh, these sums have 0.45 states per eV and atom at the Fermi level.", "The resistivity times λ is 14.4 × 10⁻¹⁶ Ω m² in the ab plane and 30.2 along c, with a harmonic mean of 17.4."]}, "run_times": {"this_property": ["r²SCAN single point with band energies, 3 runs (4 atoms, 432 k-points): from 7 s (bands at 84 k-points) to 13 s (bands at 192 k-points) on 4 vCPUs, summing to 32 s.", "BoltzTraP2, band interpolation and Boltzmann transport, 2 runs (4 atoms, 5 bands): 15 s (192 irreducible k-points) and 19 s (84 irreducible k-points) on 4 vCPUs (AMD EPYC).", "Together these used 4.4 vCPU-minutes."]}}